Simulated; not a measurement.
{"formula": "Co2RuInN", "space_group": "P4/mmm", "property": "orbital make-up of the electronic states", "method": {"name": "r²SCAN, with Löwdin's projections of the states", "program": "our DFT code", "known_error": "In our tests on 61 crystals, our DFT code and VASP agreed within 0.05 eV on a centre and 1 point on a share nine times in ten, but another choice of orbitals often changes a share by 10 to 60% of itself, and typically moves a centre by 0.1 eV, or by 0.3 for an early metal's d and 0.7 for a metal's p."}, "notes": ["Our DFT code projects the states on free atoms' orbitals, made orthogonal by Löwdin's method, and our own script averages over energy, so counts and shares are approximate.", "A shell's centre is the mean energy of the middle 80% of its filled states, over all its element's atoms, and its marks are the means around their 10% and 90% points. Its count includes its share of the bonds, so a formally empty shell has one too.", "What a shell has below the lowest energy that is counted, as in the 2s bands of N, O and F, is left out, so its count can be short.", "Energies are from the Fermi level, and states are counted down to −12 eV, or −17 for In 5s. A shell may have gaps between its marks, so its centre is a mean and needn't be a level. Weight in a distant band can pull a mark far out, and the centre too.", "Densities of states are of both spins, and are converged to about 5%, except beside narrow peaks and in dips. Those at the Fermi level are averaged over about 0.1 eV, so beside a steep edge they take in its tail.", "The rest of the states lies in shells that aren't named, such as most elements' outer s, or in no orbital, as between the atoms. Most metals' empty p shells aren't projected on, so their neighbours' counts and shares take in part of that weight.", "These states are calculated without spin–orbit coupling, which would split In 5p.", "The remaining notes are on the crystal's structure and ground state.", "r²SCAN can give a metal moments that are too large, or that the real one lacks, and can choose the wrong order.", "r²SCAN puts the magnetic metals Cr, Fe and Co too low in energy beside many of their compounds, so this crystal's energy above the hull may be too high."], "caution": "The crystal's structure or ground state is in some doubt; see the notes after the results.", "values": {"filled_shells": {"Co 3d": {"electrons_per_atom": 7.8, "centre_eV": -2.3, "lower_mark_eV": -4.9, "upper_mark_eV": -0.8}, "Ru 4d": {"electrons_per_atom": 7.2, "centre_eV": -2.81, "lower_mark_eV": -6.6, "upper_mark_eV": -0.8}, "In 5s": {"electrons_per_atom": 1.1, "centre_eV": -7.35, "lower_mark_eV": -9.0, "upper_mark_eV": -4.6}, "In 5p": {"electrons_per_atom": 2.2, "centre_eV": -4.0, "lower_mark_eV": -7.2, "upper_mark_eV": -1.9}, "N 2p": {"electrons_per_atom": 4.2, "centre_eV": -6.98, "lower_mark_eV": -8.6, "upper_mark_eV": -3.7}}, "states_at_the_fermi_level_per_eV_per_atom": 0.37, "mean_states_per_eV_per_atom_in_ranges_from_the_fermi_level": {"−1.5 to 0 eV": 1.01, "−0.3 to 0 eV": 0.4, "0 to 0.3 eV": 0.35, "0 to 1.5 eV": 0.67}, "shares_at_the_fermi_level_percent": {"Co 3d": 57, "Ru 4d": 26, "N 2p": 7, "In 5p": 5, "In 5s": 1, "the rest": 4}, "states_at_the_fermi_level_per_eV_per_atom_of_its_element": {"Co 3d": 0.53, "Ru 4d": 0.47, "In 5s": 0.027, "In 5p": 0.085, "N 2p": 0.14}}, "structure": {"cell": {"a": 3.863, "c": 4.06}, "sites": [["Co", "2e", 0, 0.5, 0.5], ["Ru", "1a", 0, 0, 0], ["In", "1c", 0.5, 0.5, 0], ["N", "1b", 0, 0, 0.5]], "relaxed_in": "r²SCAN", "starting_structure": "a calculated one from the Alexandria database"}, "ground_state": {"method": "r²SCAN", "program": "our DFT code", "energy_above_hull_meV_per_atom": 116, "magnetic_order": "ferrimagnetic", "kind_of_order_is_decided_in_this_method": false}, "notes_on_the_results": {"notes": ["Within 1.5 eV of the Fermi level the density of states, per eV and atom and averaged over about 0.1 eV, is highest (1.74) at −1.05 eV. It stays above half of that from −2.18 to −0.68 eV, which reaches beyond those 1.5 eV. Within 1.5 eV of the Fermi level it is lowest (0.34) at +0.15 eV.", "The remaining notes are on the crystal's structure and ground state.", "In its magnetic order, a distortion shifts atoms by up to 0.06 Å, which is averaged out in the structure that is given."]}, "run_times": {"this_property": ["Our DFT code, r²SCAN single point with density of states (20 atoms, 243 k-points, 1,156-point k-mesh for the density of states, spin-polarised): 4.5 min on 16 vCPUs (AMD EPYC)."]}}